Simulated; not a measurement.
{"formula": "Sb4As3Se", "space_group": "Pm", "property": "Mössbauer parameters", "of": {"nucleus": "121Sb"}, "method": {"name": "r²SCAN+rVV10", "program": "dft", "known_error": "In our tests its isomer shifts missed 16 measured ones by 0.5 mm/s on average, and its quadrupole couplings missed 83 measured ones of various elements, three of them Sb's, by 10% in the median."}, "notes": ["The parameters are for atoms at rest. Velocities are for the γ ray of 37.13 keV. The coupling is eQVzz, for the ground level's tabulated quadrupole moment Q of −543 mb (Stone, IAEA, INDC(NDS)-0833, 2021). A site's number counts its element's sites in the structure's order.", "The isomer shift is against InSb, from the density at the nucleus by a straight line that is fitted to the measured shifts of 16 sites. In our tests that line put InSb itself at +0.47 mm/s, and not at zero. How well it ranks similar crystals hasn't been tested.", "Spin–orbit coupling is left out, which can move the gradients at and beside Sb. In our tests it moved some heavy elements' by next to nothing, and Bi's in Bi₂Se₃ by over half.", "Where the asymmetry is near 1, the signs and Vzz's axis say little."], "structure": {"cell": {"a": 7.256, "b": 4, "c": 7.4, "beta": 107.05}, "sites": [["Sb", "1a", 0, 0, 0], ["Sb", "1a", 0.4799, 0, 0.4805], ["Sb", "1b", 0.0124, 0.5, 0.5008], ["Sb", "1b", 0.5093, 0.5, 0.0069], ["As", "1a", 0.2396, 0, 0.6985], ["As", "1a", 0.7414, 0, 0.2003], ["As", "1b", 0.2497, 0.5, 0.2132], ["Se", "1b", 0.7507, 0.5, 0.705]], "relaxed_in": "r²SCAN+rVV10", "starting_structure": "a calculated one from the Alexandria database"}, "values": {"sites": {"Sb1": {"isomer_shift_mm_per_s": -4.21, "quadrupole_coupling_mm_per_s": -1.82, "Vzz_1e21_V_per_m2": 4.16, "asymmetry": 0.52, "Vzz_axis": "at 60° to its shortest bond (to As)"}, "Sb2": {"isomer_shift_mm_per_s": -4.52, "quadrupole_coupling_mm_per_s": 3.43, "Vzz_1e21_V_per_m2": -7.83, "asymmetry": 0.86, "Vzz_axis": "at 14° to its shortest bond (to As)"}, "Sb3": {"isomer_shift_mm_per_s": -3.95, "quadrupole_coupling_mm_per_s": -7.24, "Vzz_1e21_V_per_m2": 16.5, "asymmetry": 0.44, "Vzz_axis": "towards a neighbouring Se"}, "Sb4": {"isomer_shift_mm_per_s": -3.66, "quadrupole_coupling_mm_per_s": 3.63, "Vzz_1e21_V_per_m2": -8.29, "asymmetry": 0.5, "Vzz_axis": "at 57° to its shortest bond (to As)"}}, "mean_isomer_shift_mm_per_s": -4.09}, "ground_state": {"method": "r²SCAN+rVV10", "program": "dft", "energy_above_hull_meV_per_atom": 76, "magnetic_order": "none"}, "notes_on_the_results": {"notes": ["By Löwdin's projections, Sb2's valence shell holds 1.84 s and 2.83 p electrons, of which the p orbital along the axis of Vzz holds 0.96 electrons, and the two across it 0.93 each on average; Sb3's valence shell holds 1.81 s and 2.82 p electrons, of which the p orbital along the axis of Vzz holds 0.85 electrons, and the two across it 0.99 each on average; Sb4's valence shell holds 1.80 s and 2.89 p electrons, of which the p orbital along the axis of Vzz holds 1.03 electrons, and the two across it 0.93 each on average. These counts move charge from anions to cations, so they compare only between sites with like neighbours, and to about 0.03 electron. In our tests an imbalance of under 0.2 electron followed the gradient poorly. In a few test crystals an s electron was worth about −19 mm/s of shift, and a p electron +1."]}, "run_times": {"this_property": ["r²SCAN+rVV10 single point with electric field gradients, 2 runs (8 atoms): 39 s (936 k-points) and 61 s (1,936 k-points) on 16 vCPUs (AMD EPYC).", "r²SCAN+rVV10 single point (8 atoms, 462 k-points): 19 s on 16 vCPUs (AMD EPYC).", "Together these used 32 vCPU-minutes."]}}